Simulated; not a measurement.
{"title": "A matched pair for the selective deposition of HfO₂: HfCl₄, with pyrrole as the inhibitor, on W(110) and on Si₃N₄", "precursor": "HfCl₄ [hafnium tetrachloride]", "inhibitor": "pyrrole", "co-reactant": "H₂O [water]", "series": ["Selective deposition: each precursor, after pyrrole, on two surfaces. The first is bare W(110), and the second is amorphous Si₃N₄ with 4.3 NH₂ and 4.3 NH per nm²", "Selective deposition: HfCl₄ [hafnium tetrachloride], after each inhibitor, on two surfaces. The first is bare W(110), and the second is amorphous Si₃N₄ with 4.3 NH₂ and 4.3 NH per nm²"], "method": "Plane-wave PAW DFT, on periodic slabs. Learned potentials quenched any glass and proposed the poses and paths, and r²SCAN+rVV10 refined the lowest, so it gives the structures, bond lengths and charges. The other functionals' energies are single points on those structures, with hybrids only where the slab has a gap. A lower pose or path may exist, and only a few sorts of first reaction were searched. On a layer those were up to three sorts at what is left of the surface, and one attack on the inhibitor.", "known_errors": "Such calculations failed our test of whether they predict a measured selectivity. A kinetic rule, which we fixed beforehand, turned their energies into a call of growth on one surface, on the other, or with no selectivity. It was right for 22 of 50 published cases (44%), where always saying “no selectivity” is right for 25. Of the 25 selective cases it got 6 and had 3 backwards, and it called 9 of the other 25 selective. Where all the functionals agreed it was right for 19 of 38. On 24 further cases it got 11, as does that same guess. This tests the slabs, the energies and that rule together, and says nothing of any one energy's accuracy. The simpler comparisons of rates that are given here weren't tested themselves, and neither they nor the methods' agreement should be read as a forecast of whether or where a film grows. Each surface is one small, ideal patch, which is taken to stay as it is. A rate is that of the most reactive site that was found, however scarce, so a face with few such sites can seem as reactive as one with many. Steps, grain boundaries, dirt, later reactions, the precursor's decomposition in the gas and the growth of nuclei are left out, so a ratio of first steps' rates isn't a film's selectivity. This method's transition states missed our check against measurements: r²SCAN+rVV10 put 18 of 19, mostly of small molecules on silicon and metals, lower against the gas than experiments do, and was off by 0.38 eV on average (76% of their mean size, or 3.7 decades in a rate at 250 °C), and rev-vdW-DF2 by 0.30 eV (59%). A second check judged r²SCAN+rVV10's mean errors by pass marks that we fixed beforehand. Its measurements are mostly of small molecules, and its desorptions mostly of weakly bound ones, near 200 K. The 55 free-energy barriers to desorption from metals were 22% off, mostly too high, which passes, but is no better than guessing one value for all (rev-vdW-DF2 was 30% off, mostly too low, and misses). Without Au and Ag r²SCAN+rVV10's error is 32%, which would miss. The 31 on bare oxides and graphite were 18% off, which passes (rev-vdW-DF2 was 29% off, and misses). The 20 prefactors of desorption were 1.5 decades off, mostly too high, which only just passes, but is no better than guessing one value for all. The 16 free-energy barriers to a first reaction on metals were 26% off, mostly too low, which misses (rev-vdW-DF2 was 26% off, mostly too low, and misses). The 14 free-energy barriers to a layer's decomposition on metals were 51% off, mostly too high, which misses, and is no better than guessing one value for all (rev-vdW-DF2 was 50% off, and misses). The worst was four times too high, in a perfect layer that left its fragments no free site, and 3 more layers gave no value. The 10 chances that a precursor reacts at a collision were 4.2 decades off, too high in 8, which misses, and is no better than guessing one value for all (rev-vdW-DF2 was 4.0 decades off, too high in 8, and misses). About half of those references are our estimates from the dose that saturates a face, whereas the calculation is for its best site. The 12 chances that H₂ or CH₄ reacts at a collision with a metal were 1.6 decades off, too high in 12, which passes (rev-vdW-DF2 was 1.0 decades off, too high in 10, and passes). The 43 full layers' densities were 27% off, which misses. On metals the outcome was right for 42 of 43 molecules that react on heating, and 18 of 27 that leave whole, which misses. Another 5 of its slowest cases hadn't ended. No rate was checked for a precursor of Mo, Ru or Hf, on a native oxide, or for any precursor on a layer. The Si₃N₄ slab isn't in its lowest form. The values here count from the slab as it was prepared, unless they say otherwise.", "definitions": "Energies are electronic ones, in eV, with no zero-point term. A binding energy, a top and a reaction energy count from the surface and the molecule apart, and are negative where they lie lower. A reaction's top is its highest saddle, or what stands in for one, and its products may lie higher still. Its barrier is that top above the whole molecule's bound state, as it's given. No barrier was searched between that state and the gas or a path's start, so the desorption barrier is taken as the binding's size. A reaction's values are those of the site where its path was followed, and its product may lie lower at another. A table of the fastest reaction's rates takes each method's own fastest at each temperature. But on a layer each reaction's way in from the gas was followed too, and gives the top where it's the harder step. A layer's loss counts from the intact layer, with any co-reactant apart. It's that of one of the better-held molecules, so a weaker one may go sooner, and the last ones later. A method that has no value for it is given r²SCAN+rVV10's in the fates. Those and the uptakes are a freshly dosed layer's, before any co-reactant. A star marks what is bound to the surface, and ·H a molecule or ligand that has taken up a hydrogen.", "rates": {"about": "Rates are by transition-state theory, from each named method's energies on r²SCAN+rVV10's structures, with a value for each temperature. The spread is the range of the methods' logarithms. rev-vdW-DF2 and optB88-vdW are close kin, so their agreement shows little. Gases are ideal, with their translation, rigid rotation, symmetry number and spin. Calculated vibrations are r²SCAN+rVV10's harmonic ones, of the whole molecule and of the surface's light atoms that it engages. A small imaginary one counts as real, and any under 50 cm⁻¹ is raised to that. Vibrations from the clean face are r²SCAN+rVV10's harmonic ones for the same sort of state without the inhibitor, so they leave out any entropy that crowding takes. Estimated vibrations come from a rule of ours, which turns a gas's rigid motions into soft vibrations and is fitted to calculated ones, so their prefactors are only typical ones. On 919 calculated states, most of them outside that fit, it misses the free energy's thermal part by 12% on average (about 13-fold in a rate at 280 °C), and by far more with bulky ligands, so it's shifted to match a like calculated state where there is one. Every site is taken to cover 0.2 nm², to match the calculated one, to ignore its neighbours and to trap each molecule that strikes it while it's empty. Desorption follows from that by detailed balance. “At once” marks a constant over kT/h, about 10¹³ s⁻¹, where this theory fails and no spread is given. A reaction's rate is how fast an unreacted site is converted for good, if that were its only reaction. A product can fall back until its by-product leaves, or until a further step uses it up, which is assumed to take a second. Only the time that a site spends unreacted is counted, so a rate can exceed that step's. A layer's group that leaves as a molecule counts as lost only once it's in the gas. An H atom that splits off an arriving molecule on a metal is assumed not to return. The rate includes the wait for a molecule, so it can't exceed the collisions, and methods that all reach that limit may still differ on the barrier. Tunnelling, other conformers and a weakly bound molecule's free gliding are left out, so the spread isn't the whole error. These are single steps on an ideal face, and not rates of growth.", "celsius": [150, 250, 350], "pressures_Pa": {"precursor": 10, "inhibitor": 100, "co-reactant": 100}}, "surfaces": {"W(110)": {"is": "bare W(110)", "work_function_eV": {"r²SCAN+rVV10": 4.99}}, "Si₃N₄": {"is": "amorphous Si₃N₄ with 4.3 NH₂ and 4.3 NH per nm²", "note": "This is one patch of 1.2 nm² of one glass, whose sites differ from each other and from other patches'. Its top has tetrahedra that share an edge, which may be unusually reactive.", "slab's_band_edges_from_the_vacuum_eV": {"r²SCAN+rVV10": {"highest_filled": -4.53, "lowest_empty": -0.76}, "HSE06-D3(BJ)": {"highest_filled": -5.15, "lowest_empty": -0.75}}}}, "precursor_on_the_clean_surfaces": {"W(110)": {"cell": "1.13 nm², 64 atoms before the gas, 3×3 k-points and 510 eV", "whole_molecule": {"held_by": "4 bonds between its Hf and the face's W and 3 bonds between its Cl and the face's W", "shortest_distances_Å": {"its Hf to the face's W": 2.76, "its Cl to the face's W": 2.51}, "its_most_stretched_bond": "Hf–Cl, by 10%", "bader_charge_of_the_bound_molecule_e": -0.65, "binding_energy_eV": {"r²SCAN+rVV10": -3.09, "rev-vdW-DF2": -2.74, "optB88-vdW": -2.7, "spread": "0.39 eV (13%)"}, "vibrations": "calculated", "desorption": {"log10_prefactor_per_second_at_250_C": 17.4, "log10_rate_constant_per_second": {"r²SCAN+rVV10": [-18.1, -11.3, -6.7], "rev-vdW-DF2": [-14.0, -8.0, -3.9], "optB88-vdW": [-13.5, -7.6, -3.6], "spread": [4.6, 3.7, 3.1]}}}, "fastest_reaction_by_r²SCAN+rVV10_at_250_C": {"equation": "HfCl₄ → HfCl₃* + Cl*", "doubts": ["Some of these results are doubtful; see the notes after them."], "sort": "scission of its Hf–Cl bond", "lengths_at_its_top_Å": {"Hf–Cl, parting": 3.27}, "bader_charge_of_the_gas's_atoms_at_its_end_e": -1.16, "barrier_eV": {"r²SCAN+rVV10": 0.07, "rev-vdW-DF2": 0.12, "optB88-vdW": 0.26, "spread": "0.19 eV"}, "top_eV": {"r²SCAN+rVV10": -3.02, "rev-vdW-DF2": -2.62, "optB88-vdW": -2.44, "spread": "0.58 eV (19%)"}, "reaction_energy_eV": {"rev-vdW-DF2": -2.66, "optB88-vdW": -2.48}, "vibrations": "calculated", "log10_prefactor_per_second_at_250_C": 12.2, "notes_on_the_results": {"doubts": ["By r²SCAN+rVV10 at 250 °C its product mostly falls back, so its rate rests on the assumed further step, and would be higher if that is quicker, as when its parts move apart on the metal or one of them desorbs."]}}, "log10_rate_of_the_fastest_reaction_per_site_per_second": {"r²SCAN+rVV10": [-0.8, -0.7, -0.6], "rev-vdW-DF2": [-1.3, -1.1, -1.0], "optB88-vdW": [-3.1, -2.6, -2.2], "spread": [2.3, 1.9, 1.6]}}, "Si₃N₄": {"cell": "1.16 nm², 105 atoms before the gas, 1×1 k-points and 510 eV", "whole_molecule": {"held_by": "2 bonds between its Hf and the face's N and 1 hydrogen bond between its Cl and the face's H", "shortest_distances_Å": {"its Hf to the face's N": 2.32, "its Cl to the face's H": 2.37}, "its_most_stretched_bond": "Hf–Cl, by 7%", "bader_charge_of_the_bound_molecule_e": -0.2, "binding_energy_eV": {"r²SCAN+rVV10": -2.08, "rev-vdW-DF2": -1.84, "optB88-vdW": -2.03, "HSE06-D3(BJ)": -2.35, "ωB97M-V": -2.29, "spread": "0.51 eV (25%)"}, "vibrations": "calculated", "desorption": {"log10_prefactor_per_second_at_250_C": 17.7, "log10_rate_constant_per_second": {"r²SCAN+rVV10": [-5.6, -1.1, 1.9], "rev-vdW-DF2": [-2.8, 1.1, 3.8], "optB88-vdW": [-5.0, -0.7, 2.3], "HSE06-D3(BJ)": [-8.9, -3.8, -0.3], "ωB97M-V": [-8.2, -3.2, 0.1], "spread": [6.1, 4.9, 4.1]}}}, "fastest_reaction_by_r²SCAN+rVV10_at_250_C": {"equation": "N–H* + HfCl₄ → N–HfCl₃* + HCl", "sort": "exchange of its Cl with the face's N–H", "lengths_at_its_top_Å": {"N–H, parting": 1.52, "Hf–Cl, parting": 4.18, "Hf–N, forming": 2.13}, "barrier_eV": {"r²SCAN+rVV10": 0.79, "rev-vdW-DF2": 0.77, "optB88-vdW": 0.8, "HSE06-D3(BJ)": 0.85, "ωB97M-V": 0.97, "spread": "0.20 eV (25%)"}, "top_eV": {"r²SCAN+rVV10": -1.29, "rev-vdW-DF2": -1.07, "optB88-vdW": -1.22, "HSE06-D3(BJ)": -1.5, "ωB97M-V": -1.33, "spread": "0.43 eV (33%)"}, "reaction_energy_with_the_by_product_in_the_gas_eV": {"r²SCAN+rVV10": -0.81, "rev-vdW-DF2": -0.64, "optB88-vdW": -0.76, "HSE06-D3(BJ)": -1.02, "ωB97M-V": -0.99, "spread": "0.38 eV (47%)"}, "desorption_barrier_of_the_by_product_eV": {"r²SCAN+rVV10": 0.48, "rev-vdW-DF2": 0.44, "optB88-vdW": 0.48, "HSE06-D3(BJ)": 0.49, "ωB97M-V": 0.37, "spread": "0.12 eV (25%)"}, "vibrations": "calculated", "log10_prefactor_per_second_at_250_C": 12.0}, "log10_rate_of_the_fastest_reaction_per_site_per_second": {"r²SCAN+rVV10": [2.4, 4.0, 4.1], "rev-vdW-DF2": [3.1, 4.1, 4.1], "optB88-vdW": [2.3, 4.0, 4.1], "HSE06-D3(BJ)": [1.6, 3.9, 4.1], "ωB97M-V": [1.7, 3.7, 4.0], "spread": [1.5, 0.4, 0.1]}}}, "inhibitor_on_the_clean_surfaces": {"W(110)": {"cell": "1.13 nm², 64 atoms before the gas, 3×3 k-points and 510 eV", "whole_molecule": {"held_by": "6 bonds between its C and the face's W and 1 bond between its N and the face's W", "shortest_distances_Å": {"its C to the face's W": 2.19, "its N to the face's W": 2.21}, "its_most_stretched_bond": "C–C, by 9%", "bader_charge_of_the_bound_molecule_e": -1.1, "binding_energy_eV": {"r²SCAN+rVV10": -2.74, "rev-vdW-DF2": -2.37, "optB88-vdW": -2.19, "spread": "0.55 eV (20%)"}, "vibrations": "calculated", "desorption": {"log10_prefactor_per_second_at_250_C": 18.7, "log10_rate_constant_per_second": {"r²SCAN+rVV10": [-13.8, -7.6, -3.4], "rev-vdW-DF2": [-9.3, -4.0, -0.3], "optB88-vdW": [-7.2, -2.2, 1.1], "spread": [6.6, 5.4, 4.5]}}}, "fastest_reaction_by_r²SCAN+rVV10_at_250_C": {"equation": "pyrrole → C₄H₄N* + H*, by C–H scission", "doubts": ["Some of these results are doubtful; see the notes after them."], "sort": "scission of one of its C–H bonds", "lengths_at_its_top_Å": {"C–H, parting": 1.55}, "bader_charge_of_the_gas's_atoms_at_its_end_e": -1.67, "barrier_eV": {"r²SCAN+rVV10": 0.87, "rev-vdW-DF2": 0.87, "optB88-vdW": 0.93, "spread": "0.06 eV (7%)"}, "top_eV": {"r²SCAN+rVV10": -1.87, "rev-vdW-DF2": -1.5, "optB88-vdW": -1.26, "spread": "0.61 eV (33%)"}, "vibrations": "calculated", "log10_prefactor_per_second_at_250_C": 13.7, "notes_on_the_results": {"doubts": ["By r²SCAN+rVV10 at 250 °C its H could return within a second, so its rate holds only if that H is carried off."]}}, "log10_rate_of_the_fastest_reaction_per_site_per_second": {"r²SCAN+rVV10": [4.9, 5.4, 5.4], "rev-vdW-DF2": [4.9, 5.4, 5.4], "optB88-vdW": [4.2, 5.3, 5.4], "spread": [0.7, 0.1, 0.0]}, "other_reactions": [{"equation": "pyrrole → NC₄H₄* + H*, by N–H scission", "r²SCAN+rVV10": {"top_eV": -1.78}}]}, "Si₃N₄": {"cell": "1.16 nm², 105 atoms before the gas, 1×1 k-points and 510 eV", "whole_molecule": {"held_by": "1 hydrogen bond between its H and the face's N", "shortest_distances_Å": {"its H to the face's N": 2.07}, "bader_charge_of_the_bound_molecule_e": -0.03, "binding_energy_eV": {"r²SCAN+rVV10": -0.79, "rev-vdW-DF2": -0.72, "optB88-vdW": -0.82, "HSE06-D3(BJ)": -0.86, "ωB97M-V": -0.8, "spread": "0.14 eV (18%)"}, "vibrations": "calculated", "desorption": {"log10_prefactor_per_second_at_250_C": 16.2, "log10_rate_constant_per_second": {"r²SCAN+rVV10": [8.0, 9.6, 10.6], "rev-vdW-DF2": [8.8, 10.3, 11.2], "optB88-vdW": [7.7, 9.3, 10.4], "HSE06-D3(BJ)": [7.2, 8.9, 10.1], "ωB97M-V": [7.9, 9.5, 10.5], "spread": [1.6, 1.4, 1.1]}}}, "fastest_reaction_by_r²SCAN+rVV10_at_250_C": {"equation": "pyrrole → NC₄H₄* + H*, by N–H scission, opening one of the face's Si–N bonds", "doubts": ["Its top is the highest structure on the lowest way through all that DFT's search calculated, and may be no true saddle.", "Where a top has no imaginary vibration, its softest one is taken as the reaction's.", "Some of these results are doubtful; see the notes after them."], "sort": "scission of its N–H bond", "lengths_at_its_top_Å": {"N–H, parting": 2.75, "N–Si, parting": 1.87, "H–N, forming": 1.02, "N–Si, forming": 2.72}, "bader_charge_of_the_gas's_atoms_at_its_end_e": -0.45, "barrier_eV": {"r²SCAN+rVV10": 1.15, "rev-vdW-DF2": 1.14, "optB88-vdW": 1.16, "HSE06-D3(BJ)": 1.16, "ωB97M-V": 1.11, "spread": "0.05 eV (4%)"}, "top_eV": {"r²SCAN+rVV10": 0.35, "rev-vdW-DF2": 0.42, "optB88-vdW": 0.34, "HSE06-D3(BJ)": 0.3, "ωB97M-V": 0.31, "spread": "0.12 eV (34%)"}, "vibrations": "calculated", "notes_on_the_results": {"doubts": ["An approximate top stands in for its transition state, so its rate is rough. By r²SCAN+rVV10 at 250 °C its product mostly falls back, so its rate rests on the assumed further step, and would be higher if that is quicker.", "Its top has no imaginary vibration among the atoms that were moved, so it's very flat, or needs more of the face to move."]}}, "log10_rate_of_the_fastest_reaction_per_site_per_second": {"r²SCAN+rVV10": [-4.8, -5.9, -6.8], "rev-vdW-DF2": [-5.9, -7.0, -7.1], "optB88-vdW": [-4.5, -5.5, -6.2], "HSE06-D3(BJ)": [-4.5, -5.8, -6.6], "ωB97M-V": [-4.4, -5.7, -6.6], "spread": [1.5, 1.5, 0.9]}, "other_reactions": [{"equation": "NH₂* + pyrrole → NC₄H₄* + NH₃", "r²SCAN+rVV10": {"top_eV": 0.83, "reaction_energy_with_the_by_product_in_the_gas_eV": -0.33}}]}}, "inhibitor_layers": {"W(110)": {"form": "a layer of C₄H₄N from pyrrole, held by C–W and N–W bonds (pyrrole → C₄H₄N* + ½ H₂)", "molecules_in_the_cell": 7, "molecules_per_nm2": 4.7, "height_Å": 4.0, "bonds_to_the_face": {"C–W": {"for_each_molecule": 5.0, "mean_Å": 2.38}, "N–W": {"for_each_molecule": 0.6, "mean_Å": 2.09}}, "share_of_the_face_hidden_from_above": 0.97, "widest_opening_from_above_Å": 0.9, "widest_opening_with_one_missing_Å": 3.0, "energy_of_adding_the_first_eV": {"r²SCAN+rVV10": -2.07, "rev-vdW-DF2": -1.82, "optB88-vdW": -1.7, "spread": "0.37 eV (18%)"}, "loss_by_H₂O": {"equation": "C₄H₄N* + H₂O → pyrrole + OH*", "doubts": ["Some of these results are doubtful; see the notes after them."], "top_eV": {"r²SCAN+rVV10": 0.21, "rev-vdW-DF2": 0.3, "optB88-vdW": 0.36, "spread": "0.15 eV (71%)"}, "reaction_energy_with_the_by_product_in_the_gas_eV": {"r²SCAN+rVV10": 0.47, "rev-vdW-DF2": 0.2, "optB88-vdW": -0.04, "spread": "0.51 eV (109%)"}, "vibrations": "calculated", "log10_rate_per_molecule_per_second": {"r²SCAN+rVV10": [-0.9, -0.3, -0.1], "rev-vdW-DF2": [-1.7, -1.1, -0.7], "optB88-vdW": [-2.4, -1.7, -1.2], "spread": [1.5, 1.4, 1.1]}, "notes_on_the_results": {"doubts": ["The layer is crowded, in that its weakest molecule gains 1.8 eV less than a lone one in r²SCAN+rVV10. Any one molecule's loss can relieve that, so a fast loss may only thin the layer."]}}, "notes_on_the_results": {"doubts": ["At 200 °C, with the inhibitor at 100 Pa and what it gives off at 0.1 Pa, this layer's free energy is about 0.3 eV a cell above that of a layer of 6 molecules, by r²SCAN+rVV10 and a lone molecule's thermal terms. So it would fill only with more of the inhibitor, or less of that gas."]}}, "Si₃N₄": {"form": "a layer of C₄H₄N and H from pyrrole, held by N–Si bonds, in which each molecule has opened one of the face's own bonds (pyrrole → C₄H₄N* + H*)", "doubts": ["Some of these results are doubtful; see the notes after them."], "molecules_in_the_cell": 2, "molecules_per_nm2": 1.7, "height_Å": 3.8, "bonds_to_the_face": {"N–Si": {"for_each_molecule": 1.0, "mean_Å": 1.76}}, "share_of_the_face_hidden_from_above": 0.4, "widest_opening_from_above_Å": 6.9, "widest_opening_with_one_missing_Å": 8.5, "face's_protons_left_in_the_cell": {"N–H": 17}, "energy_of_adding_the_first_eV": {"r²SCAN+rVV10": -2.04, "rev-vdW-DF2": -1.89, "optB88-vdW": -2.06, "HSE06-D3(BJ)": -1.98, "ωB97M-V": -2.02, "spread": "0.17 eV (8%)"}, "notes_on_the_results": {"doubts": ["By r²SCAN+rVV10 this form wouldn't be taken up in 100 s at 100 Pa and then stay for a second, between 100 and 300 °C, so the layer may not form.", "The layer that we call full hides 40% of the face, not counting the face's own groups, and has an opening 6.9 Å wide. One more molecule can be added, and only our criterion on its energy stops the layer there.", "Its first molecule's energy is -2.04 eV in r²SCAN+rVV10, where the separate calculation of its reactions on the clean face gave -0.69, at another site or in another pose or cell."]}}}, "precursor_on_a_full_layer": {"W(110)": {"cell": "1.48 nm², with 147 atoms in the slab and its layer, 2×2 k-points and a cutoff of 510 eV", "whole_molecule": {"held_by": "no bond or hydrogen bond, going by distances", "shortest_distances_Å": {"its Cl to an inhibitor's H": 2.72}, "height_of_its_Hf_above_the_undisturbed_layer's_highest_heavy_atom_Å": 1.2, "bader_charge_of_the_bound_molecule_e": -0.02, "binding_energy_eV": {"r²SCAN+rVV10": -0.65, "rev-vdW-DF2": -0.55, "optB88-vdW": -0.76, "spread": "0.21 eV (32%)"}, "vibrations": "estimated", "desorption": {"log10_prefactor_per_second_at_250_C": 16.5, "log10_rate_constant_per_second": {"r²SCAN+rVV10": [10.1, 11.3, 12.2], "rev-vdW-DF2": [11.2, 12.2, 12.9], "optB88-vdW": [8.8, 10.3, 11.3], "spread": [2.4, 1.9, 1.6]}}}, "fastest_reaction_by_r²SCAN+rVV10_at_250_C": {"equation": "[C₄H₃N]H* + HfCl₄ → [C₄H₃N]HfCl₃* + HCl, where the inhibitor's group is in square brackets", "sort": "an attack at the inhibitor's own N–H", "lengths_at_its_top_Å": {"N–H, parting": 1.36, "H–Cl, forming": 2.16, "Hf–N, forming": 2.25}, "barrier_eV": {"r²SCAN+rVV10": 1.0, "rev-vdW-DF2": 1.22, "optB88-vdW": 1.46, "spread": "0.46 eV (46%)"}, "top_eV": {"r²SCAN+rVV10": 0.36, "rev-vdW-DF2": 0.66, "optB88-vdW": 0.7, "spread": "0.34 eV (94%)"}, "reaction_energy_with_the_by_product_in_the_gas_eV": {"r²SCAN+rVV10": 0.52, "rev-vdW-DF2": 0.71, "optB88-vdW": 0.63, "spread": "0.19 eV (37%)"}, "vibrations": "estimated", "log10_prefactor_per_second_at_250_C": 11.3, "notes_on_the_results": {"doubts": ["In the learned potential its products didn't keep the equation's bonds while they lay together on the surface, so only their energy apart is given."]}}, "log10_rate_of_the_fastest_reaction_per_site_per_second": {"r²SCAN+rVV10": [-5.9, -5.0, -4.4], "rev-vdW-DF2": [-9.6, -8.0, -6.9], "optB88-vdW": [-10.0, -8.3, -7.2], "spread": [4.1, 3.3, 2.8]}, "other_reactions": [{"equation": "HfCl₄ → HfCl₃* + Cl*", "r²SCAN+rVV10": {"top_eV": 0.62, "reaction_energy_eV": 0.29}, "notes_on_the_results": {"doubts": ["At 250 °C its product mostly falls back."]}}]}, "Si₃N₄": "It wasn't calculated, since this layer isn't shown to stay at any of these temperatures, by any of the methods."}, "precursor_on_a_layer_with_one_molecule_missing": {"W(110)": "Its search failed, or found no lasting reaction though the full layer's did, so no value is given.", "Si₃N₄": "It wasn't calculated, since this layer isn't shown to stay at any of these temperatures, by any of the methods."}, "comparison": {"about": "These are calculated steps on ideal slabs, and no forecast of whether or where a film grows, even where the methods agree. A rule that we built on such steps called 22 of 50 published cases of selective deposition rightly (44%), where always saying “no selectivity” gets 25. What follows comes from the same states as the rates above. The precursor's uptake is how often an empty site gains it for at least a second. Where the bound molecule stays that long, every collision is assumed to count, less any that a calculated saddle before that state turns back. Otherwise it's the collisions times the chance of its likeliest reaction that leaves its central atom there. It has a range where a product can fall back or carry that atom off, or where the whole molecule, if it ignored its neighbours, would fill most sites but leaves within a second, as the further step that uses that state up takes a second or no time. Where r²SCAN+rVV10 has a by-product leave within that second, its calculated exit is the further step, and gives no range. By our own criterion the inhibitor stays where a lone molecule takes the layer's form within 100 s at 100 Pa, and then can't return to the gas within a second. A form that loses an H to a metal, or an acidic one to a bare metallic nitride's N or a metal's adsorbed O (whose hop to the metal is assumed), stays instead unless it's over 0.2 eV uphill in free energy, with that H adsorbed or gone as H₂ at 0.1 Pa, and always where we lack the H's energy. The layer is then taken to be complete, unless heat removes one of its molecules, or takes one over the top of a scission on a metal (other than a β hydrogen's), within a second, which may only thin it, and the precursor then has no rate. Nor has it where a form that wouldn't last crosses such a top, or loses one of two fragments other than H, sooner than it returns to the gas. Otherwise, where no form stays the surface is taken to be clean, though a few molecules may still break there, and where only another form does, whose layer wasn't calculated, the precursor has no rate. A layer is full by our own cut-off on what a further molecule gains, and a missing molecule's site is as it was before the inhibitor came. Further bonds, cross-links and reactions of a molecule's leftover ligands are left out, and only a few sorts of loss were searched. A form that has given off a by-product is assumed not to return, though on a hydroxylated oxide it might, by taking a neighbouring OH's proton.", "the_inhibitor's_fate": {"W(110)": {"note": "These leave out its decomposition, which has no calculated rate.", "r²SCAN+rVV10": ["stays but may not fill its layer", "stays but may not fill its layer", "stays but may not fill its layer"], "rev-vdW-DF2": ["stays but may not fill its layer", "stays but may not fill its layer", "stays but may not fill its layer"], "optB88-vdW": ["stays unless it decomposes", "stays but may not fill its layer", "stays but may not fill its layer"]}, "Si₃N₄": {"r²SCAN+rVV10": ["doesn't stay by the paths that were found", "doesn't stay by the paths that were found", "doesn't stay by the paths that were found"], "rev-vdW-DF2": ["doesn't stay by the paths that were found", "doesn't stay by the paths that were found", "doesn't stay by the paths that were found"], "optB88-vdW": ["doesn't stay by the paths that were found", "doesn't stay by the paths that were found", "doesn't stay by the paths that were found"], "HSE06-D3(BJ)": ["doesn't stay by the paths that were found", "doesn't stay by the paths that were found", "doesn't stay by the paths that were found"], "ωB97M-V": ["doesn't stay by the paths that were found", "doesn't stay by the paths that were found", "doesn't stay by the paths that were found"]}}, "log10_of_the_precursor's_uptake_on_W(110)_over_that_on_Si₃N₄": {"without the inhibitor": {"r²SCAN+rVV10": [0.0, 0.0, 0.0], "rev-vdW-DF2": [0.0, 0.0, 0.0], "optB88-vdW": [0.0, 0.0, 0.0], "spread": [0.0, 0.0, 0.0]}}, "at_250_C": {"the inhibitor": "By r²SCAN+rVV10, on W(110) the inhibitor stays but may not fill its layer, and on Si₃N₄ it doesn't stay by the paths that were found. On W(110) H₂O removes a better-held molecule of the layer in about 10^0 s (C₄H₄N* + H₂O → pyrrole + OH*, +0.5 eV), which may only thin it, as it's crowded. What that leaves can differ from the calculated gap. On W(110) the full layer's free energy is about 0.4 eV a cell above that of 4 of its 7 molecules, with its by-product at 0.1 Pa, so it may not fill. On W(110) no rate is given for the layer's loss by heat. On Si₃N₄ the inhibitor's own barrier is rough, as its top is no saddle.", "without the inhibitor": "By r²SCAN+rVV10, on W(110) the precursor binds by 3.1 eV and stays, and is assumed to be taken up at every collision, which is an upper limit, as any barrier on its way in is left out. On Si₃N₄ the precursor binds by 2.1 eV and stays, and is assumed to be taken up at every collision, which is an upper limit, as any barrier on its way in is left out. Its calculated uptake is within tenfold on the two by all 3 methods. It's over 1 s⁻¹ on both by all 3 methods."}}}